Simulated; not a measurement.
{"material": "amorphous Al₀.₉Sr₀.₁O₁.₄₅ on Si", "family": "amorphous insulators on silicon, germanium and other cubic channels", "design": {"channel": "Si", "host": "Al", "guest": "Sr", "share": 0.1, "nitrogen": 0}, "what": "one periodic stack of amorphous Al₀.₉Sr₀.₁O₁.₄₅ and Si(001), with two interfaces", "formula": "Al48Sr5O93Si88", "method": "A stack is periodic, with two abrupt interfaces on Si(001), and has no native oxide, interlayer, hydrogen or fixed charge. The insulator has just enough extra anions to take the electrons of the faces' cut bonds. The insulator was melted and quenched between the faces by the learned potential PET-MAD, with every mass set to 25 u, under restraints that keep the channel whole, its back bonds free of anions, the anions apart and the film unpolarised. Then r²SCAN relaxed it for up to about eight steps at one k-point, with the channel's inner planes held, and lined up the two sides by the potentials at their atoms. The insulator's edges are medians over 6 cells of the glass alone, which PET-MAD quenched and r²SCAN relaxed. They are from PBE0 with 1/ε∞ of exact exchange, in one snapshot of PET-MAD's zero-point and 300 K vibrations. The channel's edges are HSE06's at r²SCAN's lattice, with the valence edge raised as spin–orbit coupling raises r²SCAN's. The code is our DFT code, but for the channel's lattice and spin–orbit shift and the glass's ε∞, which are VASP's.", "check_against_measurements": {"summary": "This method failed its check, against internal photoemission from one group on 12 channels and photoemission from seven groups on silicon. Between channels, a change in the insulator's conduction edge over the channel's valence edge was 0.68 eV off (root mean square), where 0.5 was allowed and predicting no change gives 0.70. A change of insulator was 0.69 eV off for electrons, against 0.64, and 0.87 for holes, against 0.92. Without silica, both were about twice as far off as predicting no change. Against internal photoemission, the conduction edges of insulators other than silica lay 0.5 eV too low on silicon, on average, and 0.5 eV too high on germanium. Barriers for holes were 0.7 eV too high on average, and Al₂O₃'s and HfO₂'s on silicon 0.9 to 2.3 eV too high. Nine of the alloy channels weren't compared, SiGe among them. The channel's gap, which the barrier for electrons subtracts, is unchecked, as are the density, the permittivity and the bonds.", "properties": {}}, "caveats": ["The potential feels no long-range field, and it sets where the ions near the interface end up, and so the interface's dipole. Melting eight pairs again in r²SCAN moved their mean barriers by up to 0.7 eV, and the standard errors leave that out.", "A stack has a gap if r²SCAN gives it over 0.3 eV at its one k-point. The others are averaged in, and the mean is unsound if they are the majority.", "By our own rule, a cell is partly crystallised if its cations' strongest Bragg peak is over half a perfect crystal's. Glassy ones have 0.15 to 0.4 of it, and some lie between.", "The hybrid's gaps of these glasses can miss those of real films by about 2 eV either way. Silica's is 9.9 eV against a measured 8.9 (Afanas'ev and Stesmans, 2000)."], "why_null": "On silicon, melts by this potential put the conduction edges of Al₂O₃, AlN and ZrO₂ 0.9 to 1.7 eV below those from internal photoemission, so such melts' barriers are left null where the cations are mostly Al or mostly Zr.", "against_photoemission": "This very pair wasn't compared. In the check's Al₂O₃ on Si, the insulator's conduction edge over the channel's valence edge is 1.37 eV below the median of 4 series of measurements (whose values span 0.6 eV), and the barrier for holes is 1.87 eV above the median of 6 series of measurements (whose values span 1.0 eV). This design may miss by another amount.", "this_stack": {"electron_barrier_ev": null, "hole_barrier_ev": null, "r2scan_gap_at_one_k_point_ev": 1.166}, "mean_of_all_stacks": {"electron_barrier_ev": null, "hole_barrier_ev": null, "percent_with_a_gap": 100.0}, "partly_crystallised": false, "strongest_bragg_peak_of_the_cations": 0.288, "mean_atom_of_the_channel_faces": {"bonds_to_insulator_anions": 2.0, "bonds_to_insulator_cations": 0.062, "bonds_along_the_face": 0.0, "share_with_under_four_bonds": 0.062}, "largest_force_left_ev_angstrom": 0.063, "quench_ps": 13.8, "structure_from_learned_potential": {"lattice_angstrom": [[10.88, 0.0, 0.0], [0.0, 10.88, 0.0], [0.0, 0.0, 31.824]], "sites_fractional": [["Si", 0.9894, 0.9916, 0.4335], ["Si", 0.2797, 0.2976, 0.4322], ["Si", 0.0266, 0.522, 0.4288], ["Si", 0.2258, 0.7336, 0.4245], ["Si", 0.5274, 0.0383, 0.4302], ["Si", 0.7402, 0.2411, 0.4363], ["Si", 0.4864, 0.4949, 0.4168], ["Si", 0.7741, 0.7823, 0.4246], ["Si", 0.1299, 0.3809, 0.3855], ["Si", 0.3763, 0.1377, 0.3894], ["Si", 0.1202, 0.8816, 0.3859], ["Si", 0.3681, 0.6329, 0.3797], ["Si", 0.6353, 0.3727, 0.3856], ["Si", 0.877, 0.1312, 0.3902], ["Si", 0.627, 0.8903, 0.3855], ["Si", 0.8793, 0.6282, 0.3868], ["Si", 0.0023, 0.2511, 0.3445], ["Si", 0.253, 0.0061, 0.3449], ["Si", 0.0003, 0.7538, 0.3422], ["Si", 0.2485, 0.5008, 0.3397], ["Si", 0.5031, 0.2516, 0.3428], ["Si", 0.7571, 0.0079, 0.3427], ["Si", 0.5044, 0.757, 0.3422], ["Si", 0.7534, 0.5029, 0.3431], ["Si", 0.125, 0.125, 0.2991], ["Si", 0.375, 0.375, 0.2991], ["Si", 0.125, 0.625, 0.2991], ["Si", 0.375, 0.875, 0.2991], ["Si", 0.625, 0.125, 0.2991], ["Si", 0.875, 0.375, 0.2991], ["Si", 0.625, 0.625, 0.2991], ["Si", 0.875, 0.875, 0.2991], ["Si", 0.0, 0.0, 0.2564], ["Si", 0.25, 0.25, 0.2564], ["Si", 0.0, 0.5, 0.2564], ["Si", 0.25, 0.75, 0.2564], ["Si", 0.5, 0.0, 0.2564], ["Si", 0.75, 0.25, 0.2564], ["Si", 0.5, 0.5, 0.2564], ["Si", 0.75, 0.75, 0.2564], ["Si", 0.125, 0.375, 0.2137], ["Si", 0.375, 0.125, 0.2137], ["Si", 0.125, 0.875, 0.2137], ["Si", 0.375, 0.625, 0.2137], ["Si", 0.625, 0.375, 0.2137], ["Si", 0.875, 0.125, 0.2137], ["Si", 0.625, 0.875, 0.2137], ["Si", 0.875, 0.625, 0.2137], ["Si", 0.0, 0.25, 0.1709], ["Si", 0.25, 0.0, 0.1709], ["Si", 0.0, 0.75, 0.1709], ["Si", 0.25, 0.5, 0.1709], ["Si", 0.5, 0.25, 0.1709], ["Si", 0.75, 0.0, 0.1709], ["Si", 0.5, 0.75, 0.1709], ["Si", 0.75, 0.5, 0.1709], ["Si", 0.125, 0.125, 0.1282], ["Si", 0.375, 0.375, 0.1282], ["Si", 0.125, 0.625, 0.1282], ["Si", 0.375, 0.875, 0.1282], ["Si", 0.625, 0.125, 0.1282], ["Si", 0.875, 0.375, 0.1282], ["Si", 0.625, 0.625, 0.1282], ["Si", 0.875, 0.875, 0.1282], ["Si", 0.996, 0.0027, 0.0842], ["Si", 0.2472, 0.2522, 0.083], ["Si", 0.008, 0.4878, 0.0853], ["Si", 0.2499, 0.7549, 0.085], ["Si", 0.5, 0.0003, 0.0856], ["Si", 0.7425, 0.2538, 0.0856], ["Si", 0.4957, 0.4992, 0.0844], ["Si", 0.7519, 0.753, 0.0856], ["Si", 0.1171, 0.3613, 0.0351], ["Si", 0.3744, 0.1234, 0.0425], ["Si", 0.1295, 0.8851, 0.0416], ["Si", 0.369, 0.6248, 0.042], ["Si", 0.6173, 0.3722, 0.0402], ["Si", 0.8614, 0.1273, 0.0433], ["Si", 0.6232, 0.8768, 0.0419], ["Si", 0.8836, 0.62, 0.0479], ["Si", 0.9808, 0.2158, 0.9909], ["Si", 0.2754, 0.9858, 0.996], ["Si", 0.0176, 0.7355, 0.0063], ["Si", 0.2204, 0.5255, 0.999], ["Si", 0.5059, 0.2304, 0.9968], ["Si", 0.7172, 0.0288, 0.9986], ["Si", 0.5252, 0.7228, 0.0029], ["Si", 0.7429, 0.5147, 0.0059], ["O", 0.2306, 0.2826, 0.4791], ["Al", 0.1163, 0.8667, 0.7189], ["Al", 0.5271, 0.1871, 0.718], ["O", 0.5791, 0.664, 0.7463], ["Al", 0.3883, 0.863, 0.4956], ["O", 0.2542, 0.3944, 0.5692], ["O", 0.7125, 0.9556, 0.7852], ["O", 0.0092, 0.268, 0.6574], ["O", 0.3277, 0.3662, 0.8132], ["O", 0.1948, 0.7358, 0.6916], ["O", 0.4402, 0.6689, 0.823], ["O", 0.2991, 0.5152, 0.7389], ["O", 0.3376, 0.7989, 0.8955], ["Sr", 0.5448, 0.8917, 0.7401], ["Al", 0.848, 0.5861, 0.8346], ["O", 0.0799, 0.4845, 0.7002], ["Al", 0.2311, 0.2277, 0.8399], ["O", 0.9816, 0.6717, 0.8425], ["Al", 0.6391, 0.0059, 0.5655], ["Sr", 0.1248, 0.7043, 0.9036], ["O", 0.8812, 0.8808, 0.4505], ["O", 0.2283, 0.3182, 0.8909], ["Al", 0.6312, 0.4486, 0.8698], ["O", 0.8049, 0.2092, 0.805], ["O", 0.3826, 0.4519, 0.6517], ["O", 0.3438, 0.9088, 0.5472], ["O", 0.0201, 0.9112, 0.9016], ["O", 0.7403, 0.7001, 0.81], ["Al", 0.3522, 0.3819, 0.9205], ["O", 0.8796, 0.7542, 0.5439], ["Al", 0.1221, 0.429, 0.8668], ["O", 0.8206, 0.8622, 0.625], ["O", 0.9656, 0.8943, 0.7007], ["O", 0.3612, 0.8652, 0.9861], ["O", 0.3013, 0.1392, 0.7895], ["O", 0.1962, 0.8278, 0.8276], ["O", 0.4359, 0.2539, 0.9486], ["Al", 0.2494, 0.0939, 0.7312], ["Al", 0.2335, 0.9881, 0.81], ["Al", 0.7087, 0.1134, 0.7731], ["O", 0.9941, 0.4724, 0.8964], ["Al", 0.6653, 0.9973, 0.8991], ["O", 0.2091, 0.2555, 0.7252], ["Al", 0.8182, 0.8564, 0.504], ["O", 0.9436, 0.9006, 0.818], ["Sr", 0.7486, 0.7156, 0.931], ["Al", 0.0612, 0.3221, 0.7059], ["O", 0.7428, 0.9712, 0.5276], ["O", 0.8908, 0.4725, 0.5529], ["O", 0.1179, 0.6355, 0.9839], ["O", 0.3731, 0.1504, 0.8661], ["O", 0.0291, 0.2608, 0.5317], ["Al", 0.3899, 0.5036, 0.8397], ["Al", 0.942, 0.8539, 0.586], ["Al", 0.6742, 0.7895, 0.6242], ["O", 0.7178, 0.8679, 0.8734], ["O", 0.7097, 0.6411, 0.6006], ["O", 0.1361, 0.0784, 0.8433], ["O", 0.5102, 0.1116, 0.5583], ["O", 0.9399, 0.8065, 0.9693], ["O", 0.5344, 0.7479, 0.9516], ["Al", 0.4691, 0.0967, 0.8244], ["Al", 0.3534, 0.7946, 0.8418], ["O", 0.4087, 0.0592, 0.7066], ["O", 0.7676, 0.9833, 0.9498], ["O", 0.2747, 0.051, 0.9496], ["Al", 0.937, 0.3196, 0.7939], ["Al", 0.5354, 0.1515, 0.6151], ["O", 0.74, 0.3311, 0.887], ["O", 0.4837, 0.7512, 0.5185], ["O", 0.4707, 0.9768, 0.4718], ["O", 0.5734, 0.863, 0.5881], ["Al", 0.4274, 0.7913, 0.5772], ["O", 0.8013, 0.2901, 0.4797], ["O", 0.6332, 0.1367, 0.4454], ["O", 0.0167, 0.0797, 0.9724], ["O", 0.8679, 0.457, 0.8055], ["O", 0.5831, 0.5054, 0.685], ["O", 0.6421, 0.6255, 0.0023], ["O", 0.2003, 0.6012, 0.6129], ["Al", 0.5385, 0.396, 0.6462], ["Al", 0.0508, 0.7736, 0.8082], ["Al", 0.6617, 0.6468, 0.6986], ["O", 0.981, 0.4649, 0.4722], ["Al", 0.8644, 0.407, 0.9201], ["O", 0.127, 0.6295, 0.44], ["O", 0.4495, 0.333, 0.7305], ["Al", 0.9949, 0.0079, 0.859], ["O", 0.5682, 0.4809, 0.8194], ["Sr", 0.0306, 0.4449, 0.6174], ["O", 0.1939, 0.994, 0.6848], ["Al", 0.9433, 0.9602, 0.9457], ["O", 0.4028, 0.9392, 0.8179], ["O", 0.7213, 0.7526, 0.474], ["O", 0.1762, 0.9662, 0.7589], ["O", 0.6206, 0.1098, 0.8599], ["O", 0.7446, 0.5619, 0.8781], ["Al", 0.4264, 0.4818, 0.7063], ["O", 0.2188, 0.1325, 0.5458], ["O", 0.7901, 0.5009, 0.9579], ["O", 0.0822, 0.3199, 0.8257], ["O", 0.5742, 0.4047, 0.5945], ["O", 0.6793, 0.082, 0.6127], ["Al", 0.9162, 0.3677, 0.5093], ["O", 0.0868, 0.7224, 0.7571], ["Al", 0.7623, 0.1945, 0.858], ["O", 0.5452, 0.1423, 0.778], ["O", 0.6168, 0.1341, 0.9842], ["O", 0.2382, 0.5464, 0.8604], ["Al", 0.5924, 0.6652, 0.4922], ["O", 0.0306, 0.7742, 0.6251], ["Al", 0.1913, 0.742, 0.6365], ["O", 0.3252, 0.8378, 0.6261], ["Al", 0.3084, 0.3434, 0.7595], ["O", 0.6841, 0.1295, 0.7182], ["Al", 0.0601, 0.0921, 0.53], ["O", 0.5405, 0.2423, 0.6608], ["O", 0.867, 0.0915, 0.8788], ["Al", 0.4255, 0.8539, 0.9354], ["O", 0.8162, 0.6662, 0.6847], ["O", 0.0385, 0.0416, 0.478], ["Al", 0.158, 0.6034, 0.7246], ["Al", 0.9079, 0.7849, 0.6673], ["O", 0.5996, 0.7786, 0.6722], ["O", 0.3805, 0.084, 0.6193], ["Al", 0.7808, 0.8582, 0.822], ["O", 0.9999, 0.9829, 0.5634], ["O", 0.4714, 0.4463, 0.8889], ["Al", 0.8074, 0.6071, 0.5545], ["O", 0.2909, 0.4806, 0.9573], ["O", 0.2766, 0.799, 0.466], ["Al", 0.3537, 0.0629, 0.5638], ["Al", 0.3307, 0.9819, 0.6578], ["Al", 0.5919, 0.6301, 0.7995], ["O", 0.3914, 0.397, 0.438], ["Sr", 0.8632, 0.107, 0.6708], ["Al", 0.1971, 0.2933, 0.532], ["O", 0.6641, 0.5719, 0.5291], ["O", 0.4395, 0.6221, 0.586], ["O", 0.9157, 0.293, 0.9549], ["O", 0.5082, 0.9906, 0.9206], ["Al", 0.3222, 0.5064, 0.6019], ["Al", 0.5855, 0.5532, 0.5776], ["O", 0.9618, 0.2681, 0.7437], ["O", 0.5514, 0.5821, 0.4505], ["Al", 0.3932, 0.1123, 0.9191]]}, "structure_after_r2scan": {"lattice_angstrom": [[10.88, 0.0, 0.0], [0.0, 10.88, 0.0], [0.0, 0.0, 31.824]], "sites_fractional": [["Si", 0.9902, 0.9893, 0.4328], ["Si", 0.2813, 0.2963, 0.4319], ["Si", 0.027, 0.5211, 0.4285], ["Si", 0.2277, 0.7301, 0.4243], ["Si", 0.5283, 0.0366, 0.4301], ["Si", 0.7408, 0.2383, 0.4355], ["Si", 0.4864, 0.4935, 0.4165], ["Si", 0.7753, 0.7801, 0.4242], ["Si", 0.1302, 0.3793, 0.3859], ["Si", 0.3772, 0.1367, 0.3897], ["Si", 0.1229, 0.88, 0.3862], ["Si", 0.3688, 0.6308, 0.3793], ["Si", 0.6358, 0.3722, 0.3859], ["Si", 0.8777, 0.1294, 0.39], ["Si", 0.6272, 0.8885, 0.3857], ["Si", 0.8798, 0.6265, 0.3867], ["Si", 0.0025, 0.2507, 0.3442], ["Si", 0.2537, 0.006, 0.3446], ["Si", 0.0007, 0.7537, 0.3422], ["Si", 0.2479, 0.4997, 0.3396], ["Si", 0.5032, 0.2517, 0.3428], ["Si", 0.7567, 0.0068, 0.3425], ["Si", 0.5041, 0.7562, 0.3419], ["Si", 0.7529, 0.502, 0.3428], ["Si", 0.125, 0.125, 0.2991], ["Si", 0.375, 0.375, 0.2991], ["Si", 0.125, 0.625, 0.2991], ["Si", 0.375, 0.875, 0.2991], ["Si", 0.625, 0.125, 0.2991], ["Si", 0.875, 0.375, 0.2991], ["Si", 0.625, 0.625, 0.2991], ["Si", 0.875, 0.875, 0.2991], ["Si", 0.0, 0.0, 0.2564], ["Si", 0.25, 0.25, 0.2564], ["Si", 0.0, 0.5, 0.2564], ["Si", 0.25, 0.75, 0.2564], ["Si", 0.5, 0.0, 0.2564], ["Si", 0.75, 0.25, 0.2564], ["Si", 0.5, 0.5, 0.2564], ["Si", 0.75, 0.75, 0.2564], ["Si", 0.125, 0.375, 0.2137], ["Si", 0.375, 0.125, 0.2137], ["Si", 0.125, 0.875, 0.2137], ["Si", 0.375, 0.625, 0.2137], ["Si", 0.625, 0.375, 0.2137], ["Si", 0.875, 0.125, 0.2137], ["Si", 0.625, 0.875, 0.2137], ["Si", 0.875, 0.625, 0.2137], ["Si", 0.0, 0.25, 0.1709], ["Si", 0.25, 0.0, 0.1709], ["Si", 0.0, 0.75, 0.1709], ["Si", 0.25, 0.5, 0.1709], ["Si", 0.5, 0.25, 0.1709], ["Si", 0.75, 0.0, 0.1709], ["Si", 0.5, 0.75, 0.1709], ["Si", 0.75, 0.5, 0.1709], ["Si", 0.125, 0.125, 0.1282], ["Si", 0.375, 0.375, 0.1282], ["Si", 0.125, 0.625, 0.1282], ["Si", 0.375, 0.875, 0.1282], ["Si", 0.625, 0.125, 0.1282], ["Si", 0.875, 0.375, 0.1282], ["Si", 0.625, 0.625, 0.1282], ["Si", 0.875, 0.875, 0.1282], ["Si", 0.9979, 0.9997, 0.0841], ["Si", 0.2476, 0.2502, 0.0828], ["Si", 0.0091, 0.4847, 0.0853], ["Si", 0.2525, 0.7518, 0.0847], ["Si", 0.5012, 0.9986, 0.0854], ["Si", 0.744, 0.2502, 0.0852], ["Si", 0.4972, 0.4969, 0.0842], ["Si", 0.7534, 0.75, 0.0855], ["Si", 0.1144, 0.3544, 0.0344], ["Si", 0.3728, 0.1187, 0.0421], ["Si", 0.1297, 0.8794, 0.041], ["Si", 0.3699, 0.6194, 0.0411], ["Si", 0.6163, 0.3665, 0.0396], ["Si", 0.8592, 0.1185, 0.043], ["Si", 0.6218, 0.8707, 0.0418], ["Si", 0.8821, 0.6133, 0.0478], ["Si", 0.9778, 0.2034, 0.9905], ["Si", 0.2786, 0.9769, 0.9958], ["Si", 0.0188, 0.7253, 0.0069], ["Si", 0.2209, 0.5161, 0.9991], ["Si", 0.5063, 0.2217, 0.9962], ["Si", 0.7151, 0.019, 0.9978], ["Si", 0.5265, 0.7171, 0.0021], ["Si", 0.7423, 0.5076, 0.0052], ["O", 0.2341, 0.28, 0.4794], ["Al", 0.1131, 0.8585, 0.719], ["Al", 0.5234, 0.1826, 0.7171], ["O", 0.554, 0.6215, 0.7408], ["Al", 0.3922, 0.8583, 0.4953], ["O", 0.2579, 0.3876, 0.5717], ["O", 0.7037, 0.9409, 0.7818], ["O", 0.0154, 0.259, 0.6568], ["O", 0.3168, 0.3543, 0.8101], ["O", 0.1915, 0.7295, 0.6915], ["O", 0.4296, 0.6539, 0.8207], ["O", 0.3064, 0.5158, 0.739], ["O", 0.3353, 0.7848, 0.8957], ["Sr", 0.5364, 0.879, 0.7375], ["Al", 0.8338, 0.5726, 0.8311], ["O", 0.0864, 0.4728, 0.7022], ["Al", 0.2232, 0.2155, 0.8382], ["O", 0.9641, 0.6615, 0.8408], ["Al", 0.6408, 1.0, 0.5664], ["Sr", 0.1176, 0.6939, 0.9034], ["O", 0.8821, 0.8785, 0.4502], ["O", 0.2208, 0.3083, 0.889], ["Al", 0.6191, 0.4383, 0.8685], ["O", 0.7982, 0.1966, 0.8024], ["O", 0.3929, 0.4657, 0.6558], ["O", 0.3442, 0.9021, 0.5472], ["O", 0.007, 0.9013, 0.9006], ["O", 0.7238, 0.6859, 0.8032], ["Al", 0.3443, 0.3685, 0.92], ["O", 0.8807, 0.7487, 0.5443], ["Al", 0.1121, 0.4163, 0.8656], ["O", 0.8213, 0.853, 0.6251], ["O", 0.9633, 0.8874, 0.7011], ["O", 0.3654, 0.8571, 0.9856], ["O", 0.2956, 0.1202, 0.7914], ["O", 0.1863, 0.8135, 0.8292], ["O", 0.4343, 0.2442, 0.9478], ["Al", 0.2484, 0.0838, 0.7332], ["Al", 0.2248, 0.9732, 0.8115], ["Al", 0.699, 0.1001, 0.7716], ["O", 0.9841, 0.4589, 0.895], ["Al", 0.673, 0.9889, 0.8951], ["O", 0.2125, 0.247, 0.7261], ["Al", 0.8208, 0.8511, 0.504], ["O", 0.934, 0.8884, 0.816], ["Sr", 0.7482, 0.705, 0.9286], ["Al", 0.0647, 0.312, 0.7055], ["O", 0.7441, 0.9629, 0.5288], ["O", 0.8914, 0.4663, 0.5528], ["O", 0.1189, 0.6268, 0.9841], ["O", 0.3663, 0.1395, 0.8657], ["O", 0.0324, 0.2588, 0.5319], ["Al", 0.3764, 0.4887, 0.8382], ["Al", 0.9431, 0.8503, 0.5857], ["Al", 0.6751, 0.7808, 0.6244], ["O", 0.7116, 0.8525, 0.87], ["O", 0.7094, 0.633, 0.6008], ["O", 0.1223, 0.0658, 0.8426], ["O", 0.5107, 0.1034, 0.5585], ["O", 0.9432, 0.7922, 0.9684], ["O", 0.5355, 0.7399, 0.9506], ["Al", 0.457, 0.0843, 0.8226], ["Al", 0.3457, 0.7795, 0.8419], ["O", 0.4047, 0.0519, 0.7061], ["O", 0.769, 0.9703, 0.9499], ["O", 0.2784, 0.0391, 0.9485], ["Al", 0.9305, 0.3068, 0.7915], ["Al", 0.5331, 0.1446, 0.6149], ["O", 0.7312, 0.3217, 0.8853], ["O", 0.49, 0.7497, 0.519], ["O", 0.4701, 0.9757, 0.4717], ["O", 0.5736, 0.8582, 0.5901], ["Al", 0.4295, 0.7866, 0.5769], ["O", 0.8035, 0.2869, 0.4788], ["O", 0.633, 0.1355, 0.4458], ["O", 0.019, 0.0674, 0.9726], ["O", 0.8584, 0.4434, 0.8026], ["O", 0.6094, 0.485, 0.6826], ["O", 0.6456, 0.6214, 0.0008], ["O", 0.2016, 0.5945, 0.6137], ["Al", 0.5356, 0.3886, 0.647], ["Al", 0.0421, 0.7608, 0.8077], ["Al", 0.6735, 0.6277, 0.6967], ["O", 0.982, 0.464, 0.4721], ["Al", 0.8588, 0.3902, 0.9199], ["O", 0.1277, 0.6277, 0.4401], ["O", 0.4572, 0.3348, 0.7306], ["Al", 0.9794, 0.9956, 0.8579], ["O", 0.5566, 0.4632, 0.8176], ["Sr", 0.0403, 0.4299, 0.6143], ["O", 0.1894, 0.9888, 0.6858], ["Al", 0.9429, 0.9468, 0.9473], ["O", 0.3946, 0.9233, 0.8183], ["O", 0.7249, 0.7473, 0.4738], ["O", 0.175, 0.9524, 0.7594], ["O", 0.6112, 0.0986, 0.8558], ["O", 0.7283, 0.5554, 0.874], ["Al", 0.4551, 0.4968, 0.712], ["O", 0.2203, 0.1279, 0.5453], ["O", 0.7863, 0.488, 0.9566], ["O", 0.0719, 0.3069, 0.8246], ["O", 0.5621, 0.3975, 0.5941], ["O", 0.6783, 0.0772, 0.6135], ["Al", 0.9181, 0.3643, 0.5085], ["O", 0.0852, 0.7116, 0.7573], ["Al", 0.7492, 0.1874, 0.8548], ["O", 0.5359, 0.1289, 0.7762], ["O", 0.6165, 0.1256, 0.9825], ["O", 0.2253, 0.5356, 0.8579], ["Al", 0.5955, 0.6608, 0.4921], ["O", 0.0335, 0.7724, 0.6248], ["Al", 0.1924, 0.7361, 0.6364], ["O", 0.3245, 0.8342, 0.6269], ["Al", 0.3101, 0.3506, 0.7552], ["O", 0.6796, 0.1225, 0.7171], ["Al", 0.0615, 0.0895, 0.5294], ["O", 0.5321, 0.2344, 0.6604], ["O", 0.842, 0.0732, 0.8766], ["Al", 0.4269, 0.846, 0.9341], ["O", 0.8271, 0.6557, 0.6861], ["O", 0.0397, 0.0392, 0.4774], ["Al", 0.1616, 0.5962, 0.7247], ["Al", 0.9112, 0.7776, 0.6669], ["O", 0.6079, 0.7626, 0.6737], ["O", 0.3767, 0.0793, 0.6187], ["Al", 0.7711, 0.8422, 0.8185], ["O", 0.0008, 0.979, 0.5626], ["O", 0.4595, 0.4344, 0.8871], ["Al", 0.8083, 0.601, 0.5546], ["O", 0.2852, 0.4703, 0.9561], ["O", 0.2818, 0.7911, 0.4661], ["Al", 0.354, 0.0562, 0.5631], ["Al", 0.3235, 0.9806, 0.6573], ["Al", 0.5766, 0.6101, 0.7966], ["O", 0.392, 0.3963, 0.4383], ["Sr", 0.8659, 0.1027, 0.6723], ["Al", 0.202, 0.2895, 0.5324], ["O", 0.6651, 0.5655, 0.5291], ["O", 0.4409, 0.6195, 0.5859], ["O", 0.9112, 0.2739, 0.9528], ["O", 0.5127, 0.9807, 0.9183], ["Al", 0.3278, 0.503, 0.6045], ["Al", 0.5847, 0.5452, 0.5772], ["O", 0.961, 0.2542, 0.7416], ["O", 0.55, 0.5814, 0.4504], ["Al", 0.3969, 0.1007, 0.918]]}, "definitions": "The barrier for holes is the channel's valence edge less the insulator's, and that for electrons is the insulator's conduction edge less the channel's. By our own rule, the glass's valence edge passes over one filled level for every 20 anions, which in oxides usually puts it 0.2 to 0.7 eV under the highest, and with nitrogen can put it further. Its conduction edge passes over up to as many empty levels that are spread over fewer than ten atoms.", "run_times": ["r²SCAN and HSE06 on the channel's crystal in our DFT code (8 atoms): 26 s on 16 vCPUs (Intel Xeon).", "melt, quench and vibrations of the glass with PET-MAD, 6 runs (120 atoms): 1,367 to 4,129 s each on 4 vCPUs (AMD EPYC, Intel Xeon).", "r²SCAN relaxation of the glass in our DFT code, 6 runs (120 atoms): 89 to 369 s each on 16 vCPUs (AMD EPYC, Intel Xeon).", "levels of the glass in our DFT code, once with HSE06 and twice with dielectric-dependent PBE0, 6 runs (120 atoms): 145 to 418 s each on 16 vCPUs (AMD EPYC, Intel Xeon).", "melt and quench of the insulator on the channel with PET-MAD, 10 runs (234 atoms): 518 to 1,430 s each on 16 vCPUs (AMD EPYC, Intel Xeon).", "r²SCAN relaxation of the stack in our DFT code, 10 runs (234 atoms): 110 to 267 s each on 16 vCPUs (Intel Xeon)."]}